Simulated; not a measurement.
{"formula": "RbKLi2Se2", "space_group": "P4mm", "property": "effective masses", "method": {"name": "r²SCAN+rVV10 without spin–orbit coupling or phonons, as the bare bands' conductivity masses, averaged over each edge's carriers at 300 K", "program": "The DFT code and BoltzTraP2 26.3.1", "known_error": "In our tests against HSE06 with spin–orbit coupling, r²SCAN's mean masses were 8% off for the electrons of 12 semiconductors and 13% off for the holes of nine, which were mostly too light."}, "notes": ["A carrier's mass is the harmonic mean over directions.", "The distance to the next band is the least at one k-point, among the states within 0.1 eV of the edge.", "Spin–orbit coupling splits a degenerate valence top, and can make the holes' density-of-states mass lighter.", "The remaining notes are on the crystal's structure and ground state.", "The gap in r²SCAN+rVV10 is typically 20 to 30% too narrow, by our tests."], "structure": {"cell": {"a": 4.524, "c": 7.343}, "sites": [["Rb", "1a", 0, 0, 0], ["K", "1b", 0.5, 0.5, 0.3209], ["Li", "2c", 0.5, 0, 0.6538], ["Se", "1a", 0, 0, 0.4659], ["Se", "1b", 0.5, 0.5, 0.8386]], "relaxed_in": "r²SCAN+rVV10", "starting_structure": "a calculated one from the Open Quantum Materials Database"}, "values": {"electron_mass_mₑ": 0.3, "electron_masses_by_direction_mₑ": {"in the ab plane": 0.33, "along c": 0.27}, "electron_density_of_states_mass_mₑ": 0.3, "effective_density_of_conduction_states_at_300_K_per_cm3": 4.1e+18, "conduction_bottom_at": "Γ", "distance_to_the_next_conduction_band_eV": 0.84, "hole_mass_mₑ": 1.4, "hole_masses_by_direction_mₑ": {"in the ab plane": 0.94, "along c": 12}, "hole_density_of_states_mass_mₑ": 3.1, "effective_density_of_valence_states_at_300_K_per_cm3": 1.4e+20, "valence_top_at": "Z", "distance_to_the_next_valence_band_eV": 0.0}, "ground_state": {"method": "r²SCAN+rVV10", "program": "dft", "energy_above_hull_meV_per_atom": 5, "magnetic_order": "none"}, "notes_on_the_results": {"notes": ["Two bands meet at the valence top, to within 5 meV."]}, "run_times": {"this_property": ["r²SCAN+rVV10 single point with band energies, 4 runs (6 atoms, 75 k-points): from 8 s (bands at 1 k-point) to 15 s (bands at 97 k-points) on 4 vCPUs (Intel Xeon), summing to 51 s.", "r²SCAN+rVV10 single point with band energies, 3 runs (6 atoms, 75 k-points): from 9 s (bands at 320 k-points) to 12 s (bands at 260 k-points) on 16 vCPUs (Intel Xeon), summing to 32 s.", "BoltzTraP2, band interpolation and Boltzmann transport (6 atoms, 4 bands, 535 irreducible k-points): 28 s on 4 vCPUs (AMD EPYC).", "Together these used 14 vCPU-minutes."]}}